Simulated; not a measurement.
{"material": "amorphous Si₀.₉Mg₀.₁O₁.₉ on GaSb", "family": "amorphous insulators on silicon, germanium and other cubic channels", "design": {"channel": "GaSb", "host": "Si", "guest": "Mg", "share": 0.1, "nitrogen": 0}, "what": "band alignment of amorphous Si₀.₉Mg₀.₁O₁.₉ and GaSb(001), as the mean of 10 stacks", "method": "A stack is periodic, with two abrupt interfaces on GaSb(001), and has no native oxide, interlayer, hydrogen or fixed charge. Both of the channel's faces end in Ga. The insulator has just enough extra anions to take the electrons of the faces' cut bonds. The insulator was melted and quenched between the faces by the learned potential PET-MAD, with every mass set to 25 u, under restraints that keep the channel whole, its back bonds free of anions, the anions apart and the film unpolarised. Then r²SCAN relaxed it for up to about eight steps at one k-point, with the channel's inner planes held, and lined up the two sides by the potentials at their atoms. The insulator's edges are medians over 6 cells of the glass alone, which PET-MAD quenched and r²SCAN relaxed. They are from PBE0 with 1/ε∞ of exact exchange, in one snapshot of PET-MAD's zero-point and 300 K vibrations. The channel's edges are HSE06's at r²SCAN's lattice, with the valence edge raised as spin–orbit coupling raises r²SCAN's. The code is our DFT code, but for the channel's lattice and spin–orbit shift and the glass's ε∞, which are VASP's. The optical permittivity is from r²SCAN in VASP.", "check_against_measurements": {"summary": "This method failed its check, against internal photoemission from one group on 12 channels and photoemission from seven groups on silicon. Between channels, a change in the insulator's conduction edge over the channel's valence edge was 0.68 eV off (root mean square), where 0.5 was allowed and predicting no change gives 0.70. A change of insulator was 0.69 eV off for electrons, against 0.64, and 0.87 for holes, against 0.92. Without silica, both were about twice as far off as predicting no change. Against internal photoemission, the conduction edges of insulators other than silica lay 0.5 eV too low on silicon, on average, and 0.5 eV too high on germanium. Barriers for holes were 0.7 eV too high on average, and Al₂O₃'s and HfO₂'s on silicon 0.9 to 2.3 eV too high. Nine of the alloy channels weren't compared, SiGe among them. The channel's gap, which the barrier for electrons subtracts, is unchecked, as are the density, the permittivity and the bonds.", "properties": {}}, "caveats": ["The potential feels no long-range field, and it sets where the ions near the interface end up, and so the interface's dipole. Melting eight pairs again in r²SCAN moved their mean barriers by up to 0.7 eV, and the standard errors leave that out.", "A stack has a gap if r²SCAN gives it over 0.3 eV at its one k-point. The others are averaged in, and the mean is unsound if they are the majority.", "By our own rule, a cell is partly crystallised if its cations' strongest Bragg peak is over half a perfect crystal's. Glassy ones have 0.15 to 0.4 of it, and some lie between.", "The hybrid's gaps of these glasses can miss those of real films by about 2 eV either way. Silica's is 9.9 eV against a measured 8.9 (Afanas'ev and Stesmans, 2000)."], "percent_of_stacks_with_a_gap": 90.0, "channel_gap_ev": 0.516, "values": {"electron_barrier_ev": 3.523, "hole_barrier_ev": 4.829, "insulator_gap_ev": 8.868, "density_g_cm3": 2.335, "optical_permittivity": 2.215}, "standard_errors_of_sampling": {"electron_barrier_ev": 0.193, "hole_barrier_ev": 0.24, "insulator_gap_ev": 0.204, "density_g_cm3": 0.037, "optical_permittivity": 0.021}, "standard_deviation_between_stacks_ev": 0.576, "with_the_glass_edges_from": {"r2scan": {"electron_barrier_ev": 2.406, "hole_barrier_ev": 2.255}, "hse06": {"electron_barrier_ev": 2.639, "hole_barrier_ev": 3.116}, "dielectric_dependent_pbe0_at_rest": {"electron_barrier_ev": 3.673, "hole_barrier_ev": 4.903}}, "partly_crystallised_but_counted_with_the_rest": {"stacks": "0 of 10", "cells_of_the_glass": "0 of 6"}, "definitions": "The barrier for holes is the channel's valence edge less the insulator's, and that for electrons is the insulator's conduction edge less the channel's. By our own rule, the glass's valence edge passes over one filled level for every 20 anions, which in oxides usually puts it 0.2 to 0.7 eV under the highest, and with nitrogen can put it further. Its conduction edge passes over up to as many empty levels that are spread over fewer than ten atoms.", "run_times": ["r²SCAN and HSE06 on the channel's crystal in our DFT code (8 atoms): 64 s on 16 vCPUs (AMD EPYC).", "melt, quench and vibrations of the glass with PET-MAD, 6 runs (116 atoms): 1,085 to 1,237 s each on 4 vCPUs (Intel Xeon).", "r²SCAN relaxation of the glass in our DFT code, 6 runs (116 atoms): 180 to 485 s each on 16 vCPUs (AMD EPYC, Intel Xeon).", "levels of the glass in our DFT code, once with HSE06 and twice with dielectric-dependent PBE0, 6 runs (116 atoms): 208 to 313 s each on 16 vCPUs (AMD EPYC).", "melt and quench of the insulator on the channel with PET-MAD, 10 runs (274 atoms): 1,250 to 1,542 s each on 16 vCPUs (AMD EPYC).", "r²SCAN relaxation of the stack in our DFT code, 10 runs (274 atoms): 437 to 1,394 s each on 16 vCPUs (Intel Xeon)."]}